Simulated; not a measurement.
{"material": "amorphous SiO₂/largely crystalline HfO₂ with an oxide layer of 50% Nb and 50% Tb", "family": "dipole layers between amorphous silica and largely crystalline hafnia", "design": {"dopant": "Nb", "codopant": "Tb", "share": 50}, "added_cations_1e14_per_cm2": {"Nb": 3.63, "Tb": 3.63}, "method": "Learned potentials made this structure. NEP89 quenched the two films, and PET-MAD relaxed them, and then, with every mass set to 25 u, melted the middle of the stack at 5000 K, held it at 3200 K for 4.5 ps, cooled it to 1400 K in 9 ps and then to 100 K, and relaxed it. r²SCAN in our DFT code at 500 eV (PAW, Γ point, dipole correction) then relaxed it for up to 12 steps, towards 0.12 eV/Å. Atoms tagged 0 stayed where the potentials put them, and those tagged 2 moved as one body. The undoped stacks' and crystalline oxides' values were calculated beforehand in our DFT code, with the same PAW files. A threshold shift is the vacuum step of a blank, which is the same stack with a layer of HfO₂, less this stack's. The learned potential is poor for open 4f shells, so it melted Y in place of Tb, and only the DFT relaxation tells the two apart. There Tb is trivalent, with its 4f electrons held in the core, so their levels are left out of the gap.", "check_against_measurements": "This method missed its check: for six elements, differences between mean shifts were 0.32 V off, where 0.25 was allowed and predicting no change gives 0.44. That supports a large change's direction, and not its size. The other quantities are unchecked. No measured shift was compared for Nb. No measured shift was compared for Tb.", "limits": "There is no silicon channel, gate metal or fixed charge, and the layer was put at the interface by hand. The potentials have no explicit long-range electrostatics. PET-MAD's energies favour large dipoles more than r²SCAN's do, so it probably exaggerates differences between layers. The slab's free faces can set its gap. The melt's height is fixed by an assumed volume for each oxide, which the added thickness mostly repeats.", "note": "This is one small glass. Its step scatters from glass to glass by 0.6 to 1.2 V, depending on the layer, so only the mean of many is a prediction. A state's shares are as our DFT code divides it among the atoms, and another division would give other shares.", "caution": "Some of these results are doubtful; see the notes after them.", "zero_of_the_shifts": "The blank only adds HfO₂ to HfO₂, which should shift nothing, yet its vacuum step lies 0.26 ± 0.05 V from that of the stack with no layer, for an unknown cause. So the zero of these shifts is unsure by about that much, and those from the blank were mostly more negative than the measured ones. This layer's mean shift is negative from the blank and positive from the stack with no layer, so the calculation doesn't show which way it moves a threshold.", "threshold_shift_of_all_cells_V": {"mean": -0.138, "standard_error": 0.072, "cells": 128, "mean_from_the_stack_with_no_layer": 0.127}, "r2SCAN": {"vacuum_step_hafnia_less_silica_eV": -0.541, "slab_gap_eV": 3.502, "highest_filled_state_shares": {"O": 0.94, "Si": 0.01, "Hf": 0.03, "Nb": 0.01, "Tb": 0.02}, "lowest_empty_state_shares": {"O": 0.31, "Si": 0.0, "Hf": 0.04, "Nb": 0.64, "Tb": 0.01}, "threshold_shift_V": -1.354, "largest_force_left_eV_per_angstrom": 1.182, "dopants": {"Nb": {"effective_coordination_number": 4.67, "oxygen_bond_angstrom": 1.924, "share_of_its_oxygens_on_Si": 0.21, "share_of_its_oxygens_on_Hf": 0.58}, "Tb": {"effective_coordination_number": 4.98, "oxygen_bond_angstrom": 2.282, "share_of_its_oxygens_on_Si": 0.35, "share_of_its_oxygens_on_Hf": 0.5}}, "Si_O_Si_bridges": 43, "oxygens_on_one_Si": 10, "O_O_bonds": 0}, "structure_from_the_learned_potentials": {"cell_angstrom": [10.5, 10.5, 30.0], "elements": "O O O O Si Si O Si Si Si Si O O Si O O O O Si O O O Si O O O Si Si O Si Si Si Si O O O O Si O O O Si O Si O O O O Si O O O O O O Si Si O Si O O O O O Si O O O O Si O O Hf O O O O O O O O O O O O O O Hf O Hf O Hf O O Hf O O O O O Hf Hf O Hf O O O O O Hf O Hf Hf Hf O Hf O Hf O Hf O O O O O O Hf Hf Hf O Hf O O O Hf Hf Hf O O O O Hf Hf O O Nb Nb Nb O O O O O Tb O O Tb O Nb O O Tb O O O O Tb O", "tags": "111001101011111101001001001001000101011101111011100000110100111010100101112111121122211222112212121121212222222112221212121211122212112121121112111111111111111111111111", "positions_angstrom": [[1.429, 3.049, 10.62], [2.189, 8.484, 11.83], [2.136, 4.41, 13.65], [1.158, 9.436, 7.516], [10.282, 9.322, 8.322], [7.091, 6.91, 12.226], [6.644, 9.035, 15.959], [3.871, 9.848, 6.83], [3.27, 3.218, 13.413], [7.702, 5.45, 6.782], [3.694, 0.229, 9.709], [4.123, 7.108, 11.027], [1.407, 5.553, 11.277], [1.077, 8.215, 12.98], [8.339, 0.613, 15.587], [9.583, 2.875, 16.667], [6.388, 6.367, 6.582], [0.222, 0.943, 11.733], [8.786, 3.986, 9.175], [4.925, 8.612, 6.66], [10.251, 4.595, 9.396], [4.45, 1.598, 9.152], [5.206, 7.167, 7.343], [8.457, 10.407, 11.249], [5.641, 7.363, 8.908], [8.546, 9.056, 5.742], [3.798, 8.533, 11.727], [4.771, 2.083, 7.638], [7.656, 3.997, 6.047], [1.218, 4.53, 10.054], [1.164, 9.407, 5.904], [3.706, 4.853, 8.238], [9.131, 0.048, 6.145], [4.795, 4.936, 9.451], [3.899, 6.18, 7.303], [8.234, 3.767, 10.743], [9.299, 10.493, 7.775], [8.669, 4.531, 12.266], [10.189, 4.279, 12.74], [4.357, 9.728, 10.781], [9.624, 7.906, 7.862], [10.012, 10.053, 11.312], [4.471, 8.751, 13.184], [7.141, 9.973, 12.088], [6.2, 0.76, 11.917], [0.422, 7.996, 5.496], [2.349, 0.723, 10.389], [6.897, 8.393, 11.576], [5.224, 6.367, 10.13], [3.931, 3.467, 7.407], [6.352, 2.299, 7.506], [4.395, 0.877, 6.595], [0.125, 0.099, 5.439], [2.744, 9.601, 5.645], [10.234, 8.908, 12.428], [1.621, 1.683, 11.449], [9.46, 7.758, 6.226], [6.477, 6.826, 13.731], [7.792, 2.586, 6.853], [8.871, 6.288, 6.006], [8.544, 6.16, 12.212], [6.348, 5.885, 11.179], [4.047, 2.908, 14.77], [8.246, 1.367, 5.863], [8.004, 9.6, 15.16], [8.867, 2.793, 8.064], [2.394, 1.917, 12.844], [2.251, 5.004, 8.937], [7.91, 5.144, 8.387], [1.03, 5.232, 12.82], [3.472, 9.816, 8.418], [0.007, 9.469, 9.89], [1.948, 6.161, 19.232], [0.354, 9.606, 20.658], [1.423, 9.546, 24.559], [5.681, 6.092, 20.476], [1.515, 9.146, 17.147], [6.503, 2.74, 16.948], [3.005, 4.337, 19.084], [6.665, 6.048, 24.561], [6.179, 7.866, 18.802], [8.335, 2.57, 20.913], [1.737, 7.796, 22.742], [9.48, 9.551, 24.509], [9.477, 6.056, 24.516], [8.909, 9.507, 17.777], [3.219, 0.945, 18.786], [5.518, 0.799, 24.13], [4.268, 4.306, 22.549], [8.11, 6.052, 23.039], [5.956, 0.74, 18.72], [4.637, 7.837, 20.42], [4.267, 0.799, 22.544], [6.993, 4.301, 22.746], [6.966, 2.643, 19.002], [6.992, 0.8, 22.745], [3.186, 6.086, 20.929], [4.223, 6.058, 24.507], [0.421, 5.939, 20.586], [8.378, 6.031, 20.952], [5.521, 4.3, 24.133], [4.548, 0.78, 20.388], [6.991, 7.8, 22.748], [4.504, 4.358, 20.449], [1.74, 0.799, 22.741], [9.52, 0.8, 22.555], [9.479, 2.55, 24.51], [6.666, 9.55, 24.561], [1.738, 4.302, 22.736], [2.855, 9.548, 23.025], [4.224, 9.551, 24.498], [9.753, 0.87, 20.436], [1.899, 2.546, 19.24], [0.275, 0.798, 24.136], [9.519, 4.302, 22.556], [5.517, 7.799, 24.134], [0.775, 0.877, 15.75], [0.276, 4.299, 24.137], [8.7, 7.047, 18.708], [0.273, 7.797, 24.14], [3.107, 9.653, 20.849], [1.422, 6.045, 24.56], [8.332, 9.505, 20.657], [1.422, 2.552, 24.553], [8.246, 4.32, 18.917], [3.113, 2.501, 20.895], [7.191, 9.622, 18.95], [2.858, 6.05, 23.028], [8.108, 9.55, 23.038], [4.225, 2.551, 24.498], [9.592, 4.295, 20.459], [6.666, 2.55, 24.557], [0.401, 4.094, 18.75], [4.302, 3.593, 12.236], [8.11, 2.55, 23.036], [9.695, 7.674, 20.431], [2.857, 2.551, 23.023], [9.72, 5.333, 15.976], [0.396, 2.55, 20.66], [9.52, 7.797, 22.555], [0.629, 0.822, 18.74], [1.804, 9.533, 19.247], [9.654, 0.832, 17.054], [4.267, 7.798, 22.546], [7.608, 3.815, 13.255], [6.997, 5.994, 18.789], [2.059, 10.093, 15.682], [5.435, 8.126, 14.746], [5.609, 2.541, 20.544], [5.662, 9.58, 20.594], [3.796, 0.172, 15.848], [3.172, 7.83, 19.022], [0.806, 6.694, 13.456], [7.844, 4.072, 15.843], [0.637, 7.817, 18.988], [6.963, 5.797, 16.972], [10.016, 7.51, 16.926], [1.692, 8.95, 14.265], [0.572, 4.222, 16.88], [8.534, 1.251, 18.795], [5.743, 4.352, 18.821], [6.163, 2.861, 11.769], [9.228, 8.58, 15.235], [7.341, 9.666, 13.661], [1.387, 5.945, 17.218], [2.064, 2.996, 17.033], [4.339, 2.108, 16.687], [4.256, 7.351, 15.704]]}, "structure_after_r2SCAN": {"cell_angstrom": [10.5, 10.5, 30.0], "elements": "O O O O Si Si O Si Si Si Si O O Si O O O O Si O O O Si O O O Si Si O Si Si Si Si O O O O Si O O O Si O Si O O O O Si O O O O O O Si Si O Si O O O O O Si O O O O Si O O Hf O O O O O O O O O O O O O O Hf O Hf O Hf O O Hf O O O O O Hf Hf O Hf O O O O O Hf O Hf Hf Hf O Hf O Hf O Hf O O O O O O Hf Hf Hf O Hf O O O Hf Hf Hf O O O O Hf Hf O O Nb Nb Nb O O O O O Tb O O Tb O Nb O O Tb O O O O Tb O", "tags": "111001101011111101001001001001000101011101111011100000110100111010100101112111121122211222112212121121212222222112221212121211122212112121121112111111111111111111111111", "positions_angstrom": [[1.266, 3.106, 10.694], [2.108, 8.597, 11.957], [2.056, 4.524, 13.452], [1.158, 9.436, 7.516], [10.282, 9.322, 8.322], [6.996, 7.079, 12.28], [6.036, 9.69, 15.627], [3.871, 9.848, 6.83], [3.17, 3.361, 13.137], [7.702, 5.45, 6.782], [3.689, 0.24, 9.73], [3.894, 7.137, 10.88], [1.236, 5.688, 11.185], [0.936, 8.355, 13.039], [7.446, 1.478, 15.469], [9.011, 3.812, 16.302], [6.388, 6.367, 6.582], [0.204, 0.872, 11.759], [8.786, 3.986, 9.175], [4.925, 8.612, 6.66], [10.247, 4.608, 9.3], [4.45, 1.598, 9.152], [5.206, 7.167, 7.343], [8.415, 10.463, 11.031], [5.641, 7.363, 8.908], [8.546, 9.056, 5.742], [3.705, 8.488, 11.78], [4.771, 2.083, 7.638], [7.656, 3.997, 6.047], [1.172, 4.567, 10.03], [1.164, 9.407, 5.904], [3.706, 4.853, 8.238], [9.131, 0.048, 6.145], [4.81, 4.96, 9.443], [3.899, 6.18, 7.303], [8.198, 3.872, 10.72], [9.299, 10.493, 7.775], [8.551, 4.709, 12.196], [10.044, 4.469, 12.751], [4.245, 9.726, 10.868], [9.624, 7.906, 7.862], [9.932, 10.038, 11.257], [4.448, 8.459, 13.21], [6.981, 10.252, 11.767], [6.114, 0.997, 11.165], [0.422, 7.996, 5.496], [2.338, 0.821, 10.354], [6.825, 8.562, 11.648], [5.118, 6.426, 10.131], [3.931, 3.467, 7.407], [6.352, 2.299, 7.506], [4.395, 0.877, 6.595], [0.125, 0.099, 5.439], [2.744, 9.601, 5.645], [10.064, 8.856, 12.342], [1.546, 1.7, 11.434], [9.46, 7.758, 6.226], [6.513, 6.876, 13.821], [7.792, 2.586, 6.853], [8.871, 6.288, 6.006], [8.443, 6.332, 12.104], [6.17, 6.047, 11.285], [4.221, 3.287, 14.341], [8.246, 1.367, 5.863], [7.333, 10.462, 14.904], [8.867, 2.793, 8.064], [2.274, 1.949, 12.874], [2.251, 5.004, 8.937], [7.91, 5.144, 8.387], [0.912, 5.381, 12.734], [3.472, 9.816, 8.418], [0.043, 9.47, 9.876], [1.384, 7.282, 18.856], [-0.234, 10.728, 20.278], [0.829, 10.655, 24.174], [5.11, 7.212, 20.067], [0.698, 10.37, 16.805], [5.975, 3.833, 16.638], [2.379, 5.42, 18.733], [6.072, 7.157, 24.176], [5.645, 8.974, 18.436], [7.737, 3.685, 20.5], [1.144, 8.905, 22.357], [8.887, 10.66, 24.124], [8.883, 7.164, 24.131], [8.339, 10.471, 17.556], [2.556, 1.992, 18.463], [4.924, 1.907, 23.745], [3.674, 5.414, 22.164], [7.516, 7.16, 22.654], [5.24, 1.856, 18.269], [4.046, 8.966, 20.035], [3.674, 1.907, 22.159], [6.399, 5.409, 22.361], [6.399, 3.761, 18.629], [6.398, 1.908, 22.36], [2.629, 7.216, 20.535], [3.63, 7.167, 24.122], [-0.167, 7.011, 20.18], [7.783, 7.13, 20.574], [4.928, 5.409, 23.748], [3.92, 1.893, 20.027], [6.398, 8.909, 22.363], [3.903, 5.467, 20.056], [1.147, 1.907, 22.357], [8.926, 1.909, 22.17], [8.886, 3.658, 24.125], [6.073, 10.659, 24.176], [1.144, 5.411, 22.351], [2.262, 10.656, 22.64], [3.631, 10.66, 24.114], [9.143, 1.968, 20.058], [1.27, 3.627, 18.886], [-0.319, 1.907, 23.752], [8.925, 5.411, 22.172], [4.923, 8.908, 23.749], [-0.061, 1.762, 15.085], [-0.318, 5.408, 23.752], [8.144, 8.011, 18.335], [-0.321, 8.906, 23.755], [2.528, 10.73, 20.474], [0.828, 7.154, 24.175], [7.73, 10.596, 20.33], [0.828, 3.661, 24.168], [7.624, 5.442, 18.515], [2.523, 3.598, 20.516], [6.598, 10.792, 18.62], [2.264, 7.159, 22.643], [7.514, 10.659, 22.653], [3.631, 3.66, 24.113], [8.993, 5.407, 20.078], [6.072, 3.658, 24.172], [-0.267, 5.065, 18.373], [3.956, 3.611, 11.754], [7.516, 3.658, 22.651], [9.088, 8.775, 20.04], [2.263, 3.66, 22.638], [9.146, 6.302, 15.626], [-0.197, 3.631, 20.333], [8.926, 8.906, 22.17], [-0.031, 1.946, 18.361], [1.198, 10.658, 18.869], [9.048, 1.747, 16.65], [3.673, 8.907, 22.161], [7.404, 4.075, 13.131], [6.376, 7.1, 18.401], [1.303, 11.028, 15.192], [5.241, 8.015, 14.99], [5.006, 3.656, 20.127], [5.082, 10.716, 20.204], [2.935, 1.147, 15.653], [2.606, 8.958, 18.604], [0.774, 6.803, 13.484], [7.286, 5.054, 15.398], [0.074, 8.907, 18.65], [6.345, 7.019, 16.466], [9.483, 8.489, 16.615], [1.279, 9.269, 14.307], [-0.035, 5.193, 16.521], [7.835, 2.229, 18.432], [5.144, 5.498, 18.406], [5.973, 3.073, 11.616], [8.701, 9.644, 14.996], [6.904, 10.51, 13.36], [0.772, 6.936, 16.912], [1.479, 4.0, 16.649], [3.876, 2.946, 16.489], [3.864, 7.469, 15.827]]}, "notes_on_the_results": {"known_limit": "Where our DFT code holds a lanthanide's 4f shell in the core, it uses pslibrary's PAW files with an added f projector. That projector was set by agreement with VASP, so a repeat in VASP isn't wholly independent. "}, "run_times": ["melt and quench of 2 cells with the learned potential PET-MAD, 64 runs (168 atoms): 2,110 to 5,756 s each on 4 vCPUs (AMD EPYC, Intel Xeon).", "r²SCAN relaxation in our DFT code, 128 runs (168 atoms): 141 to 1,227 s each on 16 vCPUs (AMD EPYC, Intel Xeon).", "HSE06 single point in our DFT code, 4 runs (168 atoms): 643 to 1,823 s each on 16 vCPUs (AMD EPYC, Intel Xeon)."]}